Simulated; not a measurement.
{"formula": "ZnGa2Se4", "space_group": "I-4", "property": "the gap in a hybrid whose share of exact exchange follows the crystal's screening", "method": {"name": "a dielectric-dependent hybrid, starting from the crystal as relaxed in r²SCAN", "program": "dft", "run_in": "DD-r²SCANH with spin–orbit coupling", "in_general": "DD-r²SCANH is r²SCAN with a share 1/ε∞ of exact exchange at every range. Elements beyond Ni bring spin–orbit coupling, except beside some lanthanides. Zero-point motion, narrowing wide gaps by up to 1 eV, is omitted. Allowing for both, over 39 solids (Riemelmoser et al., 2026, Nat. Commun. 17, 8323) its mean error was 0.1 eV for gaps under 4.5 eV and 0.4 above. HSE06 rivals it only below 2 eV. The DFT code gives the permittivity and the levels, and our own scripts find the band edges among them.", "caveats": ["This hybrid has no fitted number, but its authors chose r²SCAN as its base by agreement with measured band gaps, and this crystal may have been among those compared."]}, "notes": ["The DFT code calculated the crystal as relaxed in r²SCAN, with no atom moved, in the dielectric-dependent hybrid DD-r²SCANH, which here is r²SCAN with 14.8% exact exchange at every range."], "values": {"band_gap_by_DD-r²SCANH_in_eV": 2.73, "excess_of_the_least_direct_gap_over_the_band_gap_by_DD-r²SCANH_in_eV": 0, "electronic_permittivity_by_r²SCAN": 6.73}, "structure": {"cell": {"a": 5.569, "c": 10.929}, "sites": [["Zn", "2a", 0, 0, 0], ["Ga", "2b", 0, 0, 0.5], ["Ga", "2c", 0, 0.5, 0.25], ["Se", "8g", 0.2362, 0.257, 0.6322]], "relaxed_in": "r²SCAN", "starting_structure": "a calculated one from the Materials Project"}, "notes_on_the_results": {"notes": ["That share is the inverse of the electronic permittivity, which by perturbation theory in r²SCAN is 6.73, the mean of the principal values 6.68, 6.68 and 6.84.", "Band gap in DD-r²SCANH, with spin–orbit coupling: 2.73 eV, direct, at Γ. Without the coupling the band gap is 2.87 eV."]}, "run_times": {"this_calculation": ["r²SCAN DFPT permittivity and Born charges with their ground state (7 atoms, 5×5×5 k-mesh, further k-points of its own for the field's response): 19 s on 16 vCPUs (AMD EPYC).", "r²SCAN-based global hybrid single point with band energies (7 atoms, 4×4×4 k-mesh, bands at 2 k-points): 21 s on 16 vCPUs (AMD EPYC).", "r²SCAN+SOC single point with band energies (7 atoms, 32 k-points, with a search for the band edges over many further k-points): 19 s on 16 vCPUs (Intel Xeon).", "r²SCAN-based global hybrid+SOC single point (7 atoms, 4×4×4 k-mesh): 2.7 min on 16 vCPUs (AMD EPYC).", "Together these used 59 vCPU-minutes."]}}